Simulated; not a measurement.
{"formula": "MnPtZnGa", "space_group": "I-4m2", "property": "electric field gradients and quadrupole couplings", "method": {"name": "r²SCAN", "program": "dft", "known_error": "These runs use the DFT code's usual PAW data, as the ground state did."}, "notes": ["The gradients are for atoms at rest. Vzz is the tensor's principal value of largest size. A coupling is the size of eQVzz/h, for the isotope's tabulated quadrupole moment Q (Stone, IAEA, INDC(NDS)-0833, 2021).", "Spin–orbit coupling is left out, which can move the gradients at and beside Pt. In our tests it moved some heavy elements' by next to nothing, and Bi's in Bi₂Se₃ by over half.", "We haven't compared a gradient at Pt with measurement, so the known error doesn't cover it.", "The gradients are those of the magnetic state, whose order, uneven filling of the orbitals or slight distortion can give a site a gradient or an asymmetry that the structure's symmetry forbids. Where it makes a site's atoms differ, the largest is given. An NQR line leaves out the hyperfine field of that order, which would split it.", "The remaining notes are on the crystal's structure and ground state.", "r²SCAN can give a metal moments that are too large, or that the real one lacks, and can choose the wrong order."], "caution": "Some of these results are doubtful; see the notes after them.", "structure": {"cell": {"a": 3.977, "c": 7.259}, "sites": [["Mn", "2a", 0, 0, 0], ["Pt", "2b", 0, 0, 0.5], ["Zn", "2c", 0, 0.5, 0.25], ["Ga", "2d", 0, 0.5, 0.75]], "relaxed_in": "r²SCAN", "starting_structure": "a calculated one from the Open Quantum Materials Database"}, "values": {"sites": {"Mn": {"Vzz_1e21_V_per_m2": 6.89, "asymmetry": 0.0, "isotope": "55Mn", "quadrupole_coupling_size_MHz": 55.0, "highest_NQR_line_MHz": 16.5}, "Pt": {"Vzz_1e21_V_per_m2": 12.7, "asymmetry": 0.0, "Vzz_axis": "along c"}, "Zn": {"Vzz_1e21_V_per_m2": -2.47, "asymmetry": 0.0, "isotope": "67Zn", "quadrupole_coupling_size_MHz": 7.29, "highest_NQR_line_MHz": 2.19}, "Ga": {"Vzz_1e21_V_per_m2": -2.32, "asymmetry": 0.0, "isotope": "69Ga", "quadrupole_coupling_size_MHz": 9.6, "highest_NQR_line_MHz": 4.8}}}, "ground_state": {"method": "r²SCAN", "program": "dft", "energy_above_hull_meV_per_atom": 54, "magnetic_order": "antiferromagnetic"}, "notes_on_the_results": {"notes": ["By Löwdin's projections in the DFT code, Pt's d orbitals hold 9.10 electrons, and dxy + dx²−y² − (dxz + dyz)/2 − dz² is +0.06, with z along the axis of Vzz. These counts move charge from anions to cations, so they compare only between sites with like neighbours, and to about 0.03 electron. A positive imbalance makes Vzz more positive, but uneven p orbitals, which aren't counted, often outweigh it.", "The gradient at Pt is what is left of large parts that cancel.", "At Mn, Zn and Ga, a coarser mesh of k-points may change the gradient by up to a quarter, or by 0.04 × 10²¹ V/m² where it is small.", "The remaining notes are on the crystal's structure and ground state.", "The crystal's relaxation began in space group F-43m with 4 atoms in the primitive cell, and didn't keep that symmetry.", "Against the structure on which the magnetic orders were first compared, the lowest one's relaxation strains the crystal by up to 16.9%."]}, "run_times": {"this_property": ["r²SCAN single point with electric field gradients (8 atoms, 3,388 k-points, spin-polarised): 44 s on 16 vCPUs (Intel Xeon).", "r²SCAN single point with electric field gradients on a coarser k-mesh as a check (8 atoms, 1,536 k-points, spin-polarised): 73 s on 4 vCPUs (Intel Xeon).", "r²SCAN single point (8 atoms, 2,048 k-points, spin-polarised): 70 s on 16 vCPUs (Intel Xeon).", "Together these used 35 vCPU-minutes."]}}